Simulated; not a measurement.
{"property": "capture of carriers at a defect's level", "host": "zinc-blende GaAs", "formula": "GaAs", "space_group": "F-43m", "defect": "Sn on a site of Ga next to an interstitial H", "symbol": "Sn_Ga–H_i", "level": "(+1/0)", "method": "Every value is calculated by DFT, and not measured, in our plane-wave PAW DFT code. Each is under its method's name: the screened hybrid HSE06; DD-r²SCAN, which is r²SCAN with a share of 1/ε∞ = 0.086 of unscreened exact exchange; the middle-range hybrid HISS; or plain r²SCAN, whose gap is too narrow. The cell has 216 sites, on r²SCAN's lattice, with one mean-value k-point and smooth cutoffs centred on 480 eV (HSE06 and HISS) and 510 eV (DD-r²SCAN and r²SCAN). The defect's runs and the band edges take large frozen cores for As. Each charge's start came from a search of many sites, shapes and spins in r²SCAN and HSE06, on an earlier build. HSE06 relaxed those starts. To find two states that a downhill path joins, one charge's structure is then given the other charge and relaxed. Each method relaxed both states at those spins, and followed each along the line through the minima, with closed shells kept unpolarised. Lower electronic states were searched for at both minima's structures, and not at the other points. The points take a looser SCF tolerance than the default, which moved a test's energy by under 0.2 meV. Where the carrier leaves its orbital on the defect, the difference of the two curves is extended as a straight line. Levels have Kumagai and Oba's correction (Phys. Rev. B 89, 195205), and count from that method's own band edges. The ions beyond the cell are added, as a second vibration that a point charge displaces, to the relaxation energies, Huang–Rhys factors, light, barriers and cross-sections. Cross-sections follow Alkauskas, Yan and Van de Walle (Phys. Rev. B 90, 075202), on each method's anharmonic curves. All take HSE06's electron–phonon coupling with the bands within 26 meV of the edge, uncorrected for the cell's charge, and a point charge's Sommerfeld factor at HSE06's harmonic mean mass. That analysis is by our own code. There is no spin–orbit coupling, dispersion term, vibrational entropy or narrowing of the gap by vibrations.", "lab_check": {"result": "This kind missed most of the marks that were set before it was compared with measurements. Only its levels passed. The figures are HSE06's, mostly for Si, Ge and GaN, and no gate oxide or silicon nitride was checked.", "levels": "Passed in HSE06 and DD-r²SCAN, and missed in the other two. 55 of 57 were found, and missed by 0.13 eV on average (10% of the gap), and by up to 0.67. DD-r²SCAN's missed by 0.13, HISS's by 0.18 and r²SCAN's by 0.28. Differences within a host missed by 0.14 eV, which is 90% of their mean size, though those over 0.2 eV had the right sign in 93% of pairs. The only three in oxides (Ga₂O₃ and ZnO) were all about 0.4 eV too shallow (34 to 71% of their depth). HSE06's gaps of GaN and AlN are 8% too narrow, and the other hybrids' 5 to 16% too wide. Oxides' gaps may be further off.", "relaxation_energies": "Missed. 20 were too large by 0.17 eV on average (53% of the measured mean), as an offset and not a factor, and the other hybrids' were larger still. In GaN about 0.07 eV of that comes from how the measured ones are defined. Changes within a host were good to 28%, and those over 0.1 eV had the right sign in 96% of pairs. Ten phonon energies were 37% too low, largely as they leave out the ions beyond the cell.", "light": "Missed. All 16 energies were too low, by 0.45 eV on average (17%; DD-r²SCAN's missed by 12% and HISS's by 11%) and by up to 1.3 in ZnO, though changes over 0.2 eV within a host all had the right sign. Ten widths in GaN were within 11% on average, but their order was unreliable.", "cross_sections": "Missed badly. 30 of 44 got a value. The 16 that release under three times their relaxation energy were off by a median factor of 10, and by up to 10⁵. The other 14 were off by a median factor of about 6,000, and by up to 10¹⁰ or more, nearly all too low, as were all 7 at attractive centres.", "barriers": "Missed. The cross-sections' own had a value for only 11, which missed by 0.02 eV on average, or as much as their size. Of the 16 classical barriers on the curves, 8 were under 0.1 eV, and the rest were 0.12 to 2.3 eV. So a high barrier or a small cross-section here doesn't show that the real capture is slow."}, "known_error": "A random sample, of 69 levels of 25 defects, was repeated in HSE06 in a cell about twice as large, at one k-point. In gaps over 2 eV the levels moved by 0.3% of the gap on average, the relaxation energies by 1.5% of their mean and the barriers by 5% of theirs. In narrower gaps those were 1.3%, 7% and 27%, the last mostly in a few cases. Cross-sections typically moved under twofold, but at worst by over 10⁵ (in Ge). By the later, fuller set of those repeats, about one in nine distances between the minima, and one in seven Huang–Rhys factors, moved by 10% or more. Searching 26 crossings in all coordinates changed their barriers by about 20% of their mean, and lowered 5 by over 0.1 eV. In a small cell, VASP's HSE06 repeated 172 sums of the two relaxation energies to 0.3% of their mean in the wider gaps, and to 0.5% in the narrower. In one more it ended in another electronic state, and was 55% higher. A barrier that rests on an extended curve is rough. Searching 61 defects again, with three times the random moves, found a lower state at 7 of their 183 stable charges (4%).", "definitions": "Q is the mass-weighted distance along the straight line from the higher charge's minimum (x = 0) to the lower's (x = 1). A charge's relaxation energy is its energy at the other's structure above its own minimum. Its phonon energy is from the cell's curvature along Q about that minimum, and its Huang–Rhys factor counts the phonons in its relaxation. A barrier on the curves is the least classical energy at which the two states meet, with the carrier at its band's edge. Tunnelling or a crossing off the line can make a real activation energy far lower, and a repulsive centre's field adds to it. Marcus's is (released − λ)²/4λ, for the mean relaxation energy λ, where the two are within twofold. A capture is inverted if it releases more than the final charge's relaxation energy. Light's energies are vertical ones, between the level and that band's edge. They're given where they lie in the gap and both charges keep the carrier on the defect, and don't show that it glows. A width is at half height, for a Gaussian. It takes one vibration along the line for all those in the cell, and so is narrower than they would give wherever soft and stiff ones both take part. A cross-section is for direct capture by many phonons alone, into one final structure, and is the coefficient over √(3kT/m), with the density-of-states mass. It leaves out capture through excited or hydrogen-like states, other vibrations, Auger capture and light, so a real one can be far larger. The carrier is taken to be in its band, though many oxides trap holes by themselves. A host's atom between the sites, with an empty site beside it, has sometimes just swung aside by about 1 Å, with its bonds whole. A small v is a vacancy.", "notes_with_values_in_HSE06_unless_they_name_another_method": ["Some of these results are doubtful; see the notes after them."], "band_gap_eV": {"HSE06": 1.35, "DD-r²SCAN": 1.35, "HISS": 1.72, "r²SCAN": 0.96}, "level_above_valence_band_eV": {"HSE06": 0.25, "DD-r²SCAN": 0.3, "HISS": 0.41, "r²SCAN": 0.11}, "distance_between_the_minima_u½Å": {"HSE06": 4.23, "DD-r²SCAN": 4.11, "HISS": 4.12, "r²SCAN": 3.9}, "longest_move_of_an_atom_Å": {"HSE06": 0.27, "DD-r²SCAN": 0.26, "HISS": 0.26, "r²SCAN": 0.24}, "part_of_each_relaxation_energy_from_ions_beyond_the_cell_eV": 0.01, "states": [{"charge": 1, "net_spin_μB": 1, "structure_in_HSE06": "One Sn lies on a 4-fold site of Ga, with 4 As at 2.60 to 2.96 Å. One H lies between the sites, with 1 As at 1.56 Å. Those two atoms are 4.51 Å apart.", "relaxation_is_a_rough_one_from_an_extended_curve_in": "DD-r²SCAN and r²SCAN", "relaxation_energy_eV": {"HSE06": 0.24, "DD-r²SCAN": 0.24, "HISS": 0.29, "r²SCAN": 0.18}, "phonon_energy_meV": {"HSE06": 11, "DD-r²SCAN": 11, "HISS": 12, "r²SCAN": 10}, "Huang_Rhys_factor": {"HSE06": 21.0, "DD-r²SCAN": 21.0, "HISS": 24.0, "r²SCAN": 17.0}}, {"charge": 0, "net_spin_μB": 0, "structure_in_HSE06": "One Sn lies on a 4-fold site of Ga, with 4 As at 2.65 to 2.97 Å. One H lies between the sites, with 1 As at 1.56 Å. Those two atoms are 4.53 Å apart.", "relaxation_energy_eV": {"HSE06": 0.3, "DD-r²SCAN": 0.3, "HISS": 0.33, "r²SCAN": 0.26}, "phonon_energy_meV": {"HSE06": 12, "DD-r²SCAN": 12, "HISS": 13, "r²SCAN": 12}, "Huang_Rhys_factor": {"HSE06": 25.0, "DD-r²SCAN": 24.0, "HISS": 25.0, "r²SCAN": 21.0}}], "electron_capture": {"reaction": "Sn_Ga–H_i(+1) + e⁻ → Sn_Ga–H_i(0)", "centre": "attractive", "energy_released_eV": {"HSE06": 1.1, "DD-r²SCAN": 1.05, "HISS": 1.31, "r²SCAN": 0.85}, "barrier_rests_on_an_extended_curve_in": "HISS", "barrier_on_the_curves_eV": {"HSE06": 0.54, "DD-r²SCAN": 0.49, "HISS": 0.78, "r²SCAN": 0.31}, "Marcus's_barrier_eV": {"HSE06": 0.64, "DD-r²SCAN": 0.56, "HISS": 0.81, "r²SCAN": 0.44}, "emitted_light_eV": {"HSE06": 0.8, "DD-r²SCAN": 0.75, "HISS": 0.98, "r²SCAN": 0.59}, "its_width_at_0_K_eV": {"HSE06": 0.15, "DD-r²SCAN": 0.15, "HISS": 0.16, "r²SCAN": 0.14}, "absorbed_light_that_frees_the_carrier_eV": {"HSE06": 1.33, "HISS": 1.59}, "doubts_on_the_cross_section": "In HSE06 the capture releases over three times its relaxation energy, where one vibration gives far too little, and other routes usually take over. The coupling along the line is very weak, as it is where symmetry forbids it, so other vibrations, or a band just past the edge, may carry the capture. An attractive centre often captures much faster through its hydrogen-like states.", "direct_multiphonon_cross_section_at_300_K_cm²": {"HSE06": "under 1e-24", "DD-r²SCAN": "under 1e-24", "HISS": "under 1e-24", "r²SCAN": 4.6e-23}, "in_HSE06": {"coupling_eV_per_u½Å": 0.0001, "coupling_taken_at": "Sn_Ga–H_i(0)", "Sommerfeld_factor_at_300_K": 3.2}}, "hole_capture": {"reaction": "Sn_Ga–H_i(0) + h⁺ → Sn_Ga–H_i(+1)", "centre": "neutral", "energy_released_eV": {"HSE06": 0.25, "DD-r²SCAN": 0.3, "HISS": 0.41, "r²SCAN": 0.11}, "barrier_rests_on_an_extended_curve_in": "HSE06, DD-r²SCAN, HISS and r²SCAN", "barrier_on_the_curves_eV": {"HSE06": 0.0, "DD-r²SCAN": 0.0, "HISS": 0.02, "r²SCAN": 0.01}, "Marcus's_barrier_eV": {"HSE06": 0.0, "DD-r²SCAN": 0.0, "HISS": 0.01, "r²SCAN": 0.01}, "emitted_light_eV": {"HISS": 0.13}, "absorbed_light_that_frees_the_carrier_eV": {"HSE06": 0.55, "DD-r²SCAN": 0.6, "HISS": 0.74, "r²SCAN": 0.37}, "doubts_on_the_cross_section": "A value over 7.3e-14 cm² passes what s-wave scattering allows at 300 K, so it only shows that the capture is very fast.", "direct_multiphonon_cross_section_at_300_K_cm²": {"HSE06": 8.5e-14, "DD-r²SCAN": 6.9e-14, "HISS": 4.7e-14, "r²SCAN": 3.4e-14}, "its_range_among_the_hybrids_in_decades": 0.3, "in_HSE06": {"coupling_eV_per_u½Å": 0.018, "coupling_taken_at": "Sn_Ga–H_i(+1)", "Sommerfeld_factor_at_300_K": 1.0, "coefficient_at_300_K_cm³_per_s": 1.3e-06, "cross_section_cm²": {"150 K": 1.6e-13, "450 K": 5.8e-14}, "its_activation_energy_near_300_K_eV": -0.02}}, "agreement_between_methods": {"the_level_lies": {"in the gap's lower half": "HSE06, DD-r²SCAN, HISS and r²SCAN"}, "the_lower_barrier_on_the_curves_is": {"the hole's": "HSE06, DD-r²SCAN, HISS and r²SCAN"}, "the_electron's_capture_is": {"inverted": "HSE06, DD-r²SCAN, HISS and r²SCAN"}, "the_hole's_capture_is": {"inverted": "HSE06, DD-r²SCAN and HISS", "not inverted": "r²SCAN"}, "range_of_λ_among_the_hybrids_as_percent_of_its_mean": 14}, "atoms_in_HSE06": {"orbital_that_takes_the_carrier": "By Löwdin's projections at x = 0.5 and one k-point, which can make like atoms differ, it has 35% on Sn1 (mostly p), 10% on H1 (mostly s), 6% on As2 (mostly p), 6% on As3 (mostly p) and 6% on As4 (mostly p), and 8% on the half of the atoms that is furthest from the defect.", "bonds_and_near_distances_that_change_most_Å_from_+1_to_0": ["As4–Sn1 2.604 → 2.655", "As3–Sn1 2.604 → 2.651", "As2–Sn1 2.604 → 2.650", "Ga1–As1 2.480 → 2.442", "Ga2–As1 2.480 → 2.443", "Ga6–As2 2.471 → 2.434"], "columns": "atom | place at x = 0, in Å from the defect's middle | move to x = 1, in Å | moments at x = 0 and 1, in μB | Bader charges likewise", "nearest_atoms": ["H1 | 1.30 1.31 1.30 | 0.15 0.16 0.15 | 0.09 0.00 | -0.22 -0.31", "Sn1 | -1.30 -1.31 -1.30 | 0.15 0.14 0.15 | 0.30 0.00 | 0.74 0.62", "As1 | 0.41 0.40 0.41 | 0.15 0.16 0.15 | 0.08 0.00 | -0.45 -0.35", "As2 | -2.82 -2.83 0.17 | 0.01 0.01 -0.07 | 0.07 0.00 | -0.78 -0.82", "As3 | 0.17 -2.83 -2.82 | -0.07 0.01 0.01 | 0.07 0.00 | -0.78 -0.82", "As4 | -2.82 0.17 -2.82 | 0.02 -0.07 0.02 | 0.07 0.00 | -0.78 -0.82", "As5 | 0.08 2.97 2.98 | 0.01 0.03 0.03 | 0.01 0.00 | -0.80 -0.79", "As6 | 2.98 2.97 0.08 | 0.03 0.03 0.01 | 0.01 0.00 | -0.80 -0.79", "As7 | 2.98 0.07 2.98 | 0.03 0.01 0.03 | 0.01 0.00 | -0.80 -0.79", "Ga1 | 1.60 1.59 -1.41 | 0.01 0.01 0.03 | 0.01 0.00 | 0.81 0.81", "Ga2 | -1.41 1.59 1.60 | 0.03 0.01 0.01 | 0.01 0.00 | 0.81 0.81", "Ga3 | 1.60 -1.42 1.60 | 0.01 0.03 0.01 | 0.01 0.00 | 0.81 0.81", "Ga4 | 1.51 4.34 1.51 | 0.01 0.01 0.01 | 0.00 0.00 | 0.82 0.82", "Ga5 | 1.51 1.50 4.35 | 0.01 0.01 0.01 | 0.00 0.00 | 0.82 0.82", "Ga6 | -4.19 -4.20 -1.35 | 0.00 0.00 0.01 | 0.02 0.00 | 0.81 0.82"]}, "curves_in_HSE06": {"columns": "x | Q in u½Å | the cell's energy in eV above its own minimum, of Sn_Ga–H_i(+1) | of Sn_Ga–H_i(0). Brackets mark a point that the curve leaves out, as one charge's electrons are changing their state there or before it, and a dash one that wasn't obtained.", "points": ["-3.45 | -14.58 | (2.308) | –", "-2.37 | -10.04 | 1.364 | (2.731)", "-1.55 | -6.56 | 0.599 | 1.689", "-0.76 | -3.23 | 0.145 | 0.850", "0.00 | 0.00 | 0.000 | 0.285", "0.25 | 1.06 | 0.015 | 0.162", "0.50 | 2.12 | 0.059 | 0.073", "0.75 | 3.17 | 0.130 | 0.019", "1.00 | 4.23 | 0.223 | 0.000", "1.69 | 7.16 | (0.525) | 0.146", "2.40 | 10.15 | – | 0.605", "3.12 | 13.19 | – | 1.397", "3.89 | 16.45 | – | 2.583"]}, "host_crystal": {"primitive_cell_Å": ["2.8340 -2.8341 0.0000", "-2.8340 0.0000 -2.8340", "2.8340 2.8341 0.0000"], "supercell_matrix": [[3, 6, 3], [3, 0, 3], [3, 0, -3]], "nearest_image_Å": 17, "means_over_directions_in_r²SCAN": {"optical_permittivity": 11.67, "static_permittivity": 13.6, "mean_longitudinal_optical_phonon_meV": 36}, "masses_of_one_band_and_valley_in_HSE06": {"electron": {"density_of_states": 0.061, "harmonic_mean": 0.061}, "hole": {"density_of_states": 0.58, "harmonic_mean": 0.13}}}, "notes_on_the_results": {"notes_with_values_in_HSE06_unless_they_name_another_method": ["Sn_Ga–H_i(+1) is never the lowest charge (a negative U), by at least 0.36 eV: +2 and 0 are equal at 0.44 eV from the valence band's edge.", "This Sn_Ga–H_i(0) lies 0.17 eV above the lowest that was found at that charge, and so is metastable. The level between the two charges' lowest states is at 0.08 eV from the valence band's edge.", "In this host bonds that should be equal can come out slightly unequal. "]}, "run_times": ["HSE06 relaxation and search for lower electronic states in our DFT code, 4 runs (217 atoms): 44 to 51 s each on one H100.", "HSE06 in our DFT code: both charges' relaxations, the points of both curves, and the searches for lower electronic states (217 atoms): 408 s on one H100.", "HSE06 relaxation of the perfect supercell, and band edges in the primitive cell, in our DFT code (216 atoms): 14 s on one H200.", "HSE06 electron–phonon couplings with the band edges in our DFT code (217 atoms): 624 s on one H100.", "DD-r²SCAN in our DFT code: both charges' relaxations, the points of both curves, and the searches for lower electronic states (217 atoms): 473 s on one H100.", "DD-r²SCAN relaxation of the perfect supercell, and band edges in the primitive cell, in our DFT code (216 atoms): 17 s on one H100.", "HISS in our DFT code: both charges' relaxations, the points of both curves, and the searches for lower electronic states (217 atoms): 495 s on one H100.", "HISS relaxation of the perfect supercell, and band edges in the primitive cell, in our DFT code (216 atoms): 37 s on one H100.", "r²SCAN in our DFT code: both charges' relaxations, the points of both curves, and the searches for lower electronic states (217 atoms): 3,307 s on 32 vCPUs (AMD EPYC 9755).", "r²SCAN relaxation of the perfect supercell, and band edges in the primitive cell, in our DFT code (216 atoms): 69 s on 32 vCPUs (AMD EPYC 9755)."]}